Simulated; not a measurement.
{"formula": "BaScF5", "space_group": "Immm", "property": "effective masses", "method": {"name": "r²SCAN without spin–orbit coupling or phonons, as the bare bands' conductivity masses, averaged over each edge's carriers at 300 K", "program": "The DFT code and BoltzTraP2 26.3.1"}, "notes": ["A carrier's mass is the harmonic mean over directions.", "The distance to the next band is the least at one k-point, among the states within 0.1 eV of the edge.", "Values are capped at 50 mₑ. A heavier mass is only rough, and the interpolation's noise can make it far too light.", "Coordinates of k are in the reciprocal axes of the conventional cell.", "The remaining notes are on the crystal's structure and ground state.", "The gap of a halide in r²SCAN is typically 25 to 35% too narrow, by our tests."], "caution": "Some of these results are doubtful; see the notes after them.", "structure": {"cell": {"a": 4.168, "b": 7.228, "c": 9.025}, "sites": [["Ba", "2a", 0, 0, 0], ["Sc", "2c", 0.5, 0.5, 0], ["F", "2d", 0.5, 0, 0.5], ["F", "4h", 0, 0.2807, 0.5], ["F", "4i", 0, 0, 0.2812]], "relaxed_in": "r²SCAN", "starting_structure": "a calculated one from the Alexandria database"}, "values": {"electron_mass_mₑ": 4.1, "electron_masses_by_direction_mₑ": {"along a": 1.6, "along b": 12, "along c": "over 50"}, "electron_density_of_states_mass_mₑ": 9.8, "effective_density_of_conduction_states_at_300_K_per_cm3": 7.7e+20, "conduction_bottom_at": "zone-boundary point k = (0, 0, 1)", "distance_to_the_next_conduction_band_eV": 0.22, "hole_mass_mₑ": 11, "hole_masses_by_direction_mₑ": {"along c": 7.2, "along a": 7.4, "along b": "over 50"}, "hole_density_of_states_mass_mₑ": 26, "effective_density_of_valence_states_at_300_K_per_cm3": 3.3e+21, "valence_top_at": "near k = (0.6, 0, 0)", "distance_to_the_next_valence_band_eV": 0.0}, "ground_state": {"method": "r²SCAN", "program": "dft", "energy_above_hull_meV_per_atom": 84, "magnetic_order": "none"}, "notes_on_the_results": {"notes": ["Electrons, whose edge lies at the zone-boundary point k = (0, 0, 1): 1.56 mₑ along a, 12.0 along b and over 99000 along c, with a harmonic mean of 4.14. Their density-of-states mass, with all bands and valleys, is 9.84 mₑ. At the edge's own wavevector, the next band lies 0.25 eV higher. Among the states within 0.1 eV of the edge, that vertical distance falls to about 0.22 eV.", "Holes, whose edge lies at a point near k = (0.6, 0, 0): 7.25 mₑ along c, 7.42 along a and 120 along b, with a harmonic mean of 10.7. Their density-of-states mass, with all bands and valleys, is 25.9 mₑ. At the edge's own wavevector, the next band lies 0.17 eV lower. Among the states within 0.1 eV of the edge, that vertical distance falls to zero.", "HSE06 puts the conduction bottom at Γ, so the electrons' masses may differ from these.", "The remaining notes are on the crystal's structure and ground state.", "Another structure of this formula, one built by analogy with a form of BaYF₅, in space group C2/c, lies 52 meV per atom below the crystal."], "on_the_method": {"known_error": "We have no test on bands as narrow as its electrons' and holes', whose masses depend strongly on the functional, and whose real carriers often hop as small polarons."}}, "run_times": {"this_property": ["r²SCAN single point with band energies, 2 runs (7 atoms, 80 k-points): 6 s (bands at 2 k-points) and 11 s (bands at 71 k-points) on 4 vCPUs (AMD EPYC).", "r²SCAN single point with band energies, 4 runs (7 atoms, 80 k-points): from 7 s to 10 s (both of those: bands at 320 k-points) on 16 vCPUs (AMD EPYC), summing to 35 s.", "BoltzTraP2, band interpolation and Boltzmann transport (7 atoms, 9 bands, 573 irreducible k-points): 8 s on 4 vCPUs (AMD EPYC).", "Together these used 11 vCPU-minutes."]}}